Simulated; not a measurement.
{"formula": "KIn(BF4)2", "space_group": "P-3", "property": "refractive index and optical absorption", "method": {"name": "r²SCAN by independent particles, moved to HSE06's gap, without excitons, local fields, phonons or spin–orbit coupling", "program": "dft", "known_error": "In our tests on 54 crystals with direct gaps over 1.2 eV, it missed the refractive index measured below the gap by 3% on average, while Abbe numbers were about a quarter too high, and absorption near the edge was often only half the measured."}, "notes": ["The onsets rest on HSE06's gap, which is too narrow in such halides, and leave out excitons, which lower a real edge and so take back part of that error. In our tests on five, that gap lay from 1.5 eV under the measured edge of absorption to 0.3 above it.", "The remaining notes are on the crystal's structure and ground state.", "The gap of a halide in r²SCAN is typically 25 to 35% too narrow, by our tests."], "structure": {"cell": {"a": 5.272, "c": 8.513}, "sites": [["K", "1a", 0, 0, 0], ["In", "1b", 0, 0, 0.5], ["B", "2d", "1/3", "2/3", 0.2753], ["F", "2d", "1/3", "2/3", 0.4398], ["F", "6g", 0.114, 0.3932, 0.2202]], "relaxed_in": "r²SCAN", "starting_structure": "a calculated one from the Alexandria database"}, "values": {"refractive_index_at_long_wavelengths": 1.43, "electronic_permittivity": 2.05, "refractive_index_at_589_nm": 1.45, "birefringence_at_long_wavelengths": 0.002, "birefringence_at_589_nm": 0.002, "abbe_number": 37, "onset_of_direct_absorption_at_1_per_μm_eV": 6.18, "onset_above_band_gap_eV": 0.25, "onset_of_direct_absorption_at_10_per_μm_eV": 6.18, "direct_absorption_at_589_nm_per_μm": 0, "efficiency_of_an_ideal_solar_cell_0.5_μm_thick_by_direct_absorption_percent": 0.0}, "ground_state": {"method": "r²SCAN", "program": "dft", "energy_above_hull_meV_per_atom": 30, "magnetic_order": "none"}, "notes_on_the_results": {"notes": ["Every transition is moved up by 0.70 eV, which makes the least direct gap 6.18 eV, as in HSE06. The band gap in HSE06 is 5.93 eV, and without phonons nothing is absorbed between the two.", "The transition across r²SCAN's least direct gap, at M, is allowed: its Kane energy 2|p|²/m is 2.85 eV, as a mean over polarisations (4.2 across c and 0.08 along c).", "The polarisations' onsets lie close together: their spread, from where one reaches 1 per μm to where all do, is 0.03 eV.", "Up to 13 eV, the mean ε₂, smoothed by 0.1 eV, has peaks of 2.9 at 6.4 eV, 4.3 at 7.0 eV, 1.3 at 9.8 eV and 0.47 at 11.4 eV."]}, "run_times": {"this_property": ["HSE06 single point (12 atoms, 24 k-points): 8 s on 16 vCPUs (Intel Xeon).", "HSE06 single point with band energies (12 atoms, 24 k-points, bands at 1 k-point): 13 s on 16 vCPUs (Intel Xeon).", "r²SCAN single point with independent-particle optics (12 atoms, 81 k-points, 84 bands, k·p interpolation between the k-points): 29 s on 4 vCPUs (Intel Xeon).", "r²SCAN single point with independent-particle optics (12 atoms, 81 k-points, 1 k-point for the optics, 26 empty bands): 14 s on 4 vCPUs (Intel Xeon).", "Together these used 8.5 vCPU-minutes."]}}